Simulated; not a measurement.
{"formula": "Cu2Ga3Al", "space_group": "P-4m2", "property": "electric field gradients and quadrupole couplings", "method": {"name": "r²SCAN", "program": "dft", "known_error": "In our tests on 74 crystals, 83 quadrupole couplings of various elements lay typically 10% from the measured ones, and within 25% four times in five, though small ones can be far off."}, "caution": "Some of these results are doubtful; see the notes after them.", "structure": {"cell": {"a": 4.058, "c": 5.723}, "sites": [["Cu", "2g", 0, 0.5, 0.2514], ["Ga", "1a", 0, 0, 0], ["Ga", "1b", 0.5, 0.5, 0], ["Ga", "1c", 0.5, 0.5, 0.5], ["Al", "1d", 0, 0, 0.5]], "relaxed_in": "r²SCAN", "starting_structure": "a calculated one from the Open Quantum Materials Database"}, "values": {"sites": null}, "ground_state": {"method": "r²SCAN", "program": "dft", "energy_above_hull_meV_per_atom": 5, "magnetic_order": "none"}, "notes_on_the_results": {"notes": ["The gradients are for atoms at rest. Vzz is the tensor's principal value of largest size, in 10²¹ V/m², and η its asymmetry. C_Q is the size of eQVzz/h, for ⁶³Cu, which has spin 3/2 and Q = −220 mb (Stone, IAEA, INDC(NDS)-0833, 2021). A site's number counts its element's sites in the structure's order. None is given as a value, since a gradient at Cu didn't settle.", "The gradient at Cu didn't settle, since its Vzz of about −0.03 changes by 0.07 on a coarser mesh of k-points.", "Vzz at other sites: Ga1 −2.40, Ga2 +0.18, Ga3 +2.27, Al −0.09.", "At another element's site that isn't called unsure, a coarser mesh of k-points may change the gradient by up to a quarter, or by 0.04 × 10²¹ V/m² where it is small."]}, "run_times": {"this_property": ["r²SCAN single point with electric field gradients (6 atoms, 3,920 k-points): 16 s on 16 vCPUs (AMD EPYC).", "r²SCAN single point with electric field gradients (6 atoms, 1,936 k-points): 27 s on 4 vCPUs (AMD EPYC).", "Together these used 6.1 vCPU-minutes."]}}